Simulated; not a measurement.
{"subject": "Diffusion of one Ni adatom on bare MgO(100)", "series": ["Adatoms on bare MgO(100), in which the adatom changes", "Ni adatoms on bare faces of compounds and semiconductors, in which the substrate changes"], "substrate": "The cell has Mg₄₈O₄₈ and one adatom, in 11.87 × 11.87 Å at 90°, and is 19.7 Å high. The slab was cut from the bulk crystal, with 3 planes, of which the lowest is held. Its back is bare. Its lattice constants are r²SCAN+rVV10's. The clean slab was relaxed in each semilocal method, also from one random shake, which found nothing lower by over 0.02 eV.", "method": {"r²SCAN+rVV10": "Plane-wave PAW in the DFT code, with a cutoff of 570 eV (the middle of a smooth one), 2 × 2 k-points shifted off Γ, Gaussian smearing of 0.01 eV extrapolated to zero, and a dipole correction. Spin is collinear, with a free moment. Each site and saddle is converged to 0.03 eV/Å on DFT's own forces, and each saddle's DFT curvature along its path is negative or nearly zero, unless a doubt says otherwise. Forces had an SCF tolerance of 1e-6 eV an atom, which is looser than the default. Each energy had the default, and the program's search for lower electronic states.", "rev-vdW-DF2": "Converged in the same way in the same cell, with a cutoff of 510 eV. Its points began at r²SCAN+rVV10's, and it had no search of its own for other sites or paths.", "PBEsol": "Converged in the same way in the same cell, with a cutoff of 510 eV. r²SCAN+rVV10's points didn't give its barriers, so it had a search of its own, from those paths.", "HSE06+D3(BJ)": "Single points on r²SCAN+rVV10's structures, at 510 eV, with the search for lower electronic states. D3 has its published weights, under which its coefficients can jump along a path, so the barriers are HSE06's without it. Only each route's highest saddle was repeated.", "search": "The learned potential PET-OMat-S v1.0.0, corrected to this case's 30 r²SCAN+rVV10 points, proposed the structures. From 6 unlike places it found 3 sites and traced 2 paths between sites. Exchange with the surface's atoms isn't covered. Every energy here is DFT's, but which sites a saddle joins, and the stability of each point in other directions, rest on that corrected potential. One more round let routes stop at minima beneath the surface that lie above the lowest site, and gave no clearly lower route on the corrected potential.", "left_out": "The energies have no zero-point or thermal part, and no spin–orbit coupling. The cell is neutral, and the surface has no defects but those named."}, "known_errors": ["Against 87 measured barriers on flat faces, mostly of metals, r²SCAN+rVV10's median error is 26% (0.08 eV), more often too high than too low, which misses our mark of 20%. Between cases that share an adatom or a substrate and differ by over 0.1 eV, it has the right order in 169 of 186 pairs, with a mean error of 47% of the mean difference. The measurements have errors too, and those of different laboratories sometimes differ severalfold. Only 9 of them aren't on metals (Ge(001), Si(001), TiO2(110), graphene), and there the median error is 31% (0.09 eV), or 26% in PBEsol.", "Against 26 measured adsorption energies of metal atoms, nearly all on metals, r²SCAN+rVV10's median error is 26% (0.53 eV; always guessing the measured median gives 15%), and it binds too strongly in 21. That misses our mark of 10%.", "A harder search from other starts, begun on another potential, was made for 19 random cases of this sort (4 slower ones, on the less symmetric faces above all, had not ended, and may do worse). It changed 1 of 18 barriers by over 0.03 eV (+0.12 eV), and 3 more had a value in only one of the searches. Rearranged structures are only met by chance, and it met one over 0.1 eV below the usual search's lowest in 4 of those cases. In one its lowest site was 0.1 eV (3%) lower.", "Thicker or wider slabs of this sort weren't tried with an adatom."], "meanings": "An adsorption energy is from the clean slab and the free atom, and is negative where the atom binds. A barrier for hopping is the highest saddle on the lowest route that was found from the adatom's lowest site to a copy of it, less that site's energy. A structure counts as rearranged, and not as a site, if an atom of the slab has left its place, or if the adatom lies over 2 Å below where it would touch the slab from above (by covalent radii).", "doubts": ["Some of these results are doubtful; see the notes after them."], "energies_eV": {"barrier for hopping, in the easiest direction": {"r²SCAN+rVV10": 0.337, "rev-vdW-DF2": 0.801, "HSE06": 0.267}, "adsorption energy": {"r²SCAN+rVV10": -1.532, "rev-vdW-DF2": -1.804, "PBEsol": -2.093, "HSE06+D3(BJ)": -1.324}}, "not_found": ["PBEsol has no barrier for hopping in the easiest direction, as it didn't converge on a saddle at the top of the path."], "agreement_between_methods": ["The barrier for hopping spans 0.534 eV among these 3 methods, or 114% of their mean size.", "The adsorption energy spans 0.769 eV among these 4 methods, or 46% of their mean size.", "They agree on the sign of each energy that more than one of them gives."], "rates_per_second": {"about": "At 25, 100, 250 and 400 °C, for crossing one copy of that saddle from the site that its barrier counts from, by transition-state theory with no tunnelling or recrossing. Every method takes r²SCAN+rVV10's prefactors, which treat the adatom alone, on a held slab, as a quantum harmonic oscillator. The prefactors haven't been checked against measurements, and an error of 0.1 eV in a barrier changes a rate 49-fold at 25 °C and 5.6-fold at 400 °C.", "hopping, in the easiest direction": {"prefactor": "1.9e12, 1.9e12, 1.9e12, 1.9e12 (from vibrations of 1.9, 2.1 and 8.4 THz at the site, and 4.0 and 4.7 THz across the saddle)", "r²SCAN+rVV10": "3.9e6, 5.3e7, 1.1e9, 5.6e9", "rev-vdW-DF2": "5.5e-2, 2.9e1, 3.6e4, 1.9e6", "HSE06": "5.9e7, 4.7e8, 5.0e9, 1.9e10", "fastest_over_slowest": "1.1e9, 1.6e7, 1.4e5, 1.0e4"}}, "routes_in_r²SCAN+rVV10": {"barrier for hopping, in the easiest direction": "Routes of this height span the whole plane. On the corrected potential one of them has 2 moves, of 1.5 and 1.5 Å, and advances by (0.0, 3.0) Å."}, "sites_and_saddles_in_r²SCAN+rVV10": {"lowest site": {"nearest_neighbours_A": "1 O at 1.78, 4 Mg at 2.82", "height_over_the_clean_slab's_outermost_atom_A": 1.81, "most_displaced_atom_of_the_slab": "Mg, by 0.08 Å", "adatom's_Bader_charge_e": -0.19, "adatom's_Hirshfeld_moment_muB": 0.01, "highest_filled_and_lowest_empty_level_at_the_sampled_k_points_from_the_vacuum_eV": {"r²SCAN+rVV10": [-3.86, -2.31], "HSE06+D3(BJ)": [-4.14, -1.99]}, "atoms_around_the_adatom_A": "Ni 0.00 0.00 0.00; O 0.00 0.00 -1.78; Mg 1.53 1.53 -1.81; Mg -1.53 1.53 -1.81; Mg 1.53 -1.53 -1.81; Mg -1.53 -1.53 -1.81; O 0.00 2.97 -1.82; O 2.98 0.00 -1.82; O 0.00 -2.98 -1.82; O -2.98 0.00 -1.82; Mg 0.00 0.00 -3.95"}, "saddle of the hop": {"energy_over_the_lowest_site_eV": 0.337, "nearest_neighbours_A": "1 O at 2.19, 1 O at 2.25, 2 Mg at 2.45", "height_over_the_clean_slab's_outermost_atom_A": 1.77, "most_displaced_atom_of_the_slab": "Mg, by 0.13 Å", "adatom's_Bader_charge_e": -0.14, "adatom's_Hirshfeld_moment_muB": 1.76, "cell's_moment_muB": 2.0, "highest_filled_and_lowest_empty_level_at_the_sampled_k_points_from_the_vacuum_eV": {"r²SCAN+rVV10": [-3.73, -2.18], "HSE06+D3(BJ)": [-3.66, -1.83]}, "adatom's_rough_share_of_the_motion_along_the_path": 0.97, "atoms_around_the_adatom_A": "Ni 0.00 0.00 0.00; O 1.40 0.00 -1.69; O -1.48 0.00 -1.69; Mg -0.05 1.61 -1.84; Mg -0.05 -1.61 -1.84; Mg 2.92 1.50 -1.78; Mg 2.92 -1.50 -1.78; O 1.45 2.99 -1.80; O 1.45 -3.00 -1.80; Mg -3.01 1.50 -1.78; Mg -3.01 -1.50 -1.78; O -1.54 3.00 -1.80; O -1.54 -3.00 -1.80; Mg 1.43 0.00 -3.88; O -0.04 1.48 -3.89; O -0.04 -1.49 -3.89; Mg -1.52 0.00 -3.88"}}, "in_the_other_searches": {"PBEsol": {"lowest site": {"nearest_neighbours_A": "1 O at 1.76, 4 Mg at 2.79", "size_of_the_adatom's_moment_muB": 0.0}}}, "clean_surface": {"band_edges_on_a_Γ_centred_2x2_mesh_from_the_vacuum_eV": {"r²SCAN+rVV10": [-5.46, -1.36], "HSE06+D3(BJ)": [-6.11, -1.22]}, "the_same_at_the_k_points_of_the_adatom's_runs,_which_can_miss_the_edges": {"r²SCAN+rVV10": [-5.54, -1.15], "HSE06+D3(BJ)": [-6.19, -1.01]}}, "free_atom": {"moment_muB": {"r²SCAN+rVV10": 2.0, "rev-vdW-DF2": 2.0, "PBEsol": 2.0, "HSE06+D3(BJ)": 2.0}}, "notes_on_the_results": {"doubts": ["The search in r²SCAN+rVV10 ended with a site or path that DFT hadn't converged and that might change a barrier.", "For the free atom, the program warned in rev-vdW-DF2 that it couldn't confirm the electronic state as the lowest.", "For the lowest site, the program warned in HSE06+D3(BJ) that D3's coefficients switch near this geometry, which affects the adsorption energy.", "In r²SCAN+rVV10, rev-vdW-DF2 and HSE06+D3(BJ) the spin differs between a site and its saddle. The barrier assumes that it changes freely, and a crossing of the two states elsewhere on the path could lie higher."]}, "run_times": ["r²SCAN+rVV10 relaxation of a clean slab (96 atoms): 101 s on 16 vCPUs (AMD EPYC).", "search for sites and paths on the learned potential PET-OMat-S v1.0.0 (97 atoms): 111 s on 8 vCPUs (AMD EPYC).", "r²SCAN+rVV10 single points that steer the search in the DFT code, 4 runs (97 atoms): 425 to 1,610 s each on 16 vCPUs (AMD EPYC, AMD EPYC 9755, Intel Xeon).", "search for sites and paths on the learned potential PET-OMat-S v1.0.0, corrected to the DFT points so far, 4 runs (97 atoms): 105 to 225 s each on 8 vCPUs (AMD EPYC).", "r²SCAN+rVV10 points that settle a minimum, and its search for lower states, in the DFT code, 2 runs (97 atoms): 459 to 1,934 s each on 16 vCPUs (Intel Xeon).", "r²SCAN+rVV10 points that settle a saddle, and its search for lower states, in the DFT code, 2 runs (97 atoms): 666 to 9,491 s each on 16 vCPUs (Intel Xeon).", "r²SCAN+rVV10 single point of a clean slab, with the search for lower states, in the DFT code (96 atoms): 78 s on 16 vCPUs (AMD EPYC).", "r²SCAN+rVV10 states of a free atom in the DFT code (1 atoms): 123 s on 8 vCPUs (AMD EPYC).", "r²SCAN+rVV10 single point of a clean slab, for its band edges, in the DFT code (96 atoms): 11 s on one H200.", "r²SCAN+rVV10 single points for the adatom's vibrations in the DFT code, 2 runs (97 atoms): 533 to 3,281 s each on 16 vCPUs (AMD EPYC 9755, Intel Xeon 6975P-C).", "rev-vdW-DF2 relaxation of a clean slab, 2 runs (96 atoms): 23 to 86 s each on 16 vCPUs (AMD EPYC).", "rev-vdW-DF2 single point of a clean slab, with the search for lower states, in the DFT code (96 atoms): 56 s on 16 vCPUs (AMD EPYC).", "rev-vdW-DF2 states of a free atom in the DFT code (1 atoms): 324 s on 8 vCPUs (AMD EPYC).", "rev-vdW-DF2 points that settle a minimum, and its search for lower states, in the DFT code (97 atoms): 668 s on 16 vCPUs (Intel Xeon).", "rev-vdW-DF2 points that settle a saddle, and its search for lower states, in the DFT code (97 atoms): 939 s on 16 vCPUs (Intel Xeon).", "PBEsol relaxation of a clean slab, 2 runs (96 atoms): 11 to 59 s each on 16 vCPUs (AMD EPYC).", "PBEsol single point of a clean slab, with the search for lower states, in the DFT code (96 atoms): 64 s on 16 vCPUs (AMD EPYC).", "PBEsol states of a free atom in the DFT code (1 atoms): 27 s on 8 vCPUs (AMD EPYC).", "PBEsol points that settle a minimum, and its search for lower states, in the DFT code (97 atoms): 198 s on 16 vCPUs (AMD EPYC).", "PBEsol points that settle a saddle, and its search for lower states, in the DFT code, 3 runs (97 atoms): 2,325 to 4,975 s each on 16 vCPUs (AMD EPYC, Intel Xeon).", "search for sites and paths on the learned potential PET-OMAD-S v1.0.0, corrected to the DFT points so far, 3 runs (97 atoms): 115 to 180 s each on 8 vCPUs (AMD EPYC).", "PBEsol single points that steer the search in the DFT code (97 atoms): 165 s on 16 vCPUs (AMD EPYC).", "HSE06+D3(BJ) single point of a clean slab, with the search for lower states, in the DFT code (96 atoms): 37 s on one H200.", "HSE06+D3(BJ) states of a free atom in the DFT code (1 atoms): 253 s on 8 vCPUs (AMD EPYC).", "HSE06+D3(BJ) single point of a clean slab, for its band edges, in the DFT code (96 atoms): 11 s on one H200.", "HSE06+D3(BJ) single points, with the search for lower states, in the DFT code (97 atoms): 106 s on one H100."]}